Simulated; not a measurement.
{"material": "Cr(110) on TaN-ended TaN(0001) (ε-TaN structure)", "family": "metal films on conducting carbides and nitrides", "design": {"metal": "Cr(110)", "substrate": "epsilon-TaN(0001):TaN"}, "interface": "Cr(110) on TaN-ended TaN(0001) (ε-TaN structure)", "metal_structure": "bcc", "model": "A clean film on a clean face, at 0 K. It is strained to a common cell with at least six of its atoms to a layer, and never to a smaller one or a multiple of that, even where the two lattices match, so it usually meets the face at many different sites. The work of adhesion is the work to part them, or twice the metal's surface energy if that is less. The contact angle follows from it by the Young–Dupré equation.", "method": "r²SCAN+rVV10 with PAW at 450 eV, in our DFT code. The learned potential PET-MAD searched for the face's reconstruction and the film's placing, and DFT relaxed the lowest that it found, with the ceramic's lower half held and the film's outer layers rigid. There is no dipole correction. Each material's crystal and surface energy, and an insulator's band edges, were calculated once beforehand, and aren't among this design's timed runs.", "check_against_measurements": {"summary": "The work of adhesion was compared with published wetting, mostly read at second hand (Samsonov 1980, Xiao 1996, Nicholas 1998, Frage 2002, and others). Nearly all is of liquid drops, whose works were divided by 0.78, the median ratio of the liquids' measured tensions to the calculated surface energies. Only six pairs on these crystals were scored, too few for a verdict. Changes between Ag, Cu, Co and Ni on TiN were 0.89 J/m² off, against 1.68 for predicting none. The one change of substrate was 2.7 J/m² off, against a single doubtful angle for Co on ZrN, so the least change is supported only for a change of metal. On TiN and TiC, Ag, Cu, Co and Sn came out 0.5 to 1.2 J/m² too high. Pairs that reacted in the laboratory or were disputed were left out, though some are allowed here, such as Co on TiC. The angle was not scored, and the height is unchecked. Those six are all on the rock salt structure. Two that were found later, Cu on Mo₂C and Ag on Ti₂SnC, were missed by 0.1 and 0.2 J/m². The second was calculated to wet fully, so its value is just twice silver's surface energy. The other structures are unchecked, as are films of Sb, Bi and compounds.", "properties": {"work of adhesion": {"bar": "missed, with an error in a change of 1.30 J/m² where at most 0.45 was allowed, on 4 independent changes where 8 were needed", "least_change_taken_as_resolved": "1.5 J/m²"}}}, "warnings": ["This face's ending names its highest atoms, or an ionic crystal's highest cation, which needn't make up its whole outer plane.", "This method makes chromium far too magnetic, with 2.4 to 2.8 μB inside test films and a lattice constant of 2.945 Å in our DFT code, and 2.7 μB and 2.950 Å for the crystal in VASP, against a measured 0.62 μB and 2.884 Å (as quoted by Harris-Lee et al. 2021, arXiv:2103.02532). Held nonmagnetic, in cells of other strains, its surface energy was a quarter higher, and its work to part about 0.1 J/m² higher on three oxides and 1.0 higher on one nitride. So its values needn't be real chromium's.", "The pair was screened for reactions by a potential with no spin, which can miss this metal's."], "caution": "Some of these results are doubtful; see the notes after them.", "work_of_adhesion_J_per_m2": 3.56, "work_to_part_J_per_m2": 3.56, "work_to_part_before_sides_relax_J_per_m2": 4.91, "work_to_part_by_PET_MAD_J_per_m2": 3.64, "given_back_as_sides_relax_J_per_m2": {"film": 0.34, "ceramic": 1.0}, "contact_angle_degrees": 82, "metal_surface_energy_J_per_m2": 3.13, "ceramic_surface_energy_mean_of_both_faces_J_per_m2": 3.96, "first_layer_above_highest_ceramic_atom_angstrom": 1.74, "first_layer_to_nearest_ceramic_atom": {"Cr–Ta": {"least_angstrom": 2.53, "mean_angstrom": 2.79, "film_atoms": 20, "film_atoms_near_the_least": 14, "near_means_within_angstrom": 0.35}, "Cr–N": {"least_angstrom": 1.99, "mean_angstrom": 2.14, "film_atoms": 20, "film_atoms_near_the_least": 18, "near_means_within_angstrom": 0.35}}, "in_the_top_angstrom_of_a_cell_of_the_bare_face": "1 Ta and 3 N", "area_angstrom2": 116.6, "film_principal_strains": [0.0211, -0.0692], "angle_as_laid_between_film_shortest_in_plane_bond_and_face_shortest_repeat_degrees": 0.0, "k_mesh": [5, 1, 1], "crystals": ["TaN is indexed in P-62m, with a = 5.189 Å, c = 2.904 Å, as DFT relaxed it. It started from the Crystallography Open Database's entry 2106407, which PET-MAD relaxed first."], "structure_relaxed_by_PET_MAD": {"cell_angstrom": [[5.189, 0.0, 0.0], [2.594, 22.469, 0.0], [0.0, 0.0, 26.016]], "elements": ["Ta", "Ta", "Ta", "Ta", "Ta", "N", "N", "N", "N", "N", "N", "N", "N", "N", "N", "N", "N", "N", "N", "N", "Ta", "Ta", "Ta", "Ta", "Ta", "Ta", "Ta", "Ta", "Ta", "Ta", "Ta", "Ta", "Ta", "Ta", "Ta", "N", "N", "N", "N", "N", "N", "N", "N", "N", "N", "N", "N", "N", "N", "N", "Ta", "Ta", "Ta", "Ta", "Ta", "Ta", "Ta", "Ta", "Ta", "Ta", "Ta", "Ta", "Ta", "Ta", "Ta", "N", "N", "N", "N", "N", "N", "N", "N", "N", "N", "N", "N", "N", "N", "N", "Ta", "Ta", "Ta", "Ta", "Ta", "Ta", "Ta", "Ta", "Ta", "Ta", "Cr", "Cr", "Cr", "Cr", "Cr", "Cr", "Cr", "Cr", "Cr", "Cr", "Cr", "Cr", "Cr", "Cr", "Cr", "Cr", "Cr", "Cr", "Cr", "Cr", "Cr", "Cr", "Cr", "Cr", "Cr", "Cr", "Cr", "Cr", "Cr", "Cr", "Cr", "Cr", "Cr", "Cr", "Cr", "Cr", "Cr", "Cr", "Cr", "Cr", "Cr", "Cr", "Cr", "Cr", "Cr", "Cr", "Cr", "Cr", "Cr", "Cr", "Cr", "Cr", "Cr", "Cr", "Cr", "Cr", "Cr", "Cr", "Cr", "Cr", "Cr", "Cr", "Cr", "Cr", "Cr", "Cr", "Cr", "Cr", "Cr", "Cr", "Cr", "Cr", "Cr", "Cr", "Cr", "Cr", "Cr", "Cr", "Cr", "Cr"], "positions_angstrom": [[2.478, 13.472, 12.467], [5.115, 17.935, 12.495], [5.195, 0.003, 12.47], [2.681, 4.503, 12.497], [5.236, 9.02, 12.488], [4.464, 13.399, 12.772], [7.139, 18.09, 12.872], [1.979, -0.024, 12.696], [4.719, 4.59, 12.861], [2.034, 8.909, 12.659], [4.105, 10.681, 12.945], [6.74, 15.268, 12.723], [4.156, 19.713, 12.737], [4.314, 1.788, 12.756], [1.674, 6.256, 12.719], [1.565, 11.665, 12.716], [4.097, 16.172, 12.879], [6.76, 20.787, 12.615], [1.702, 2.732, 12.857], [4.265, 7.31, 12.624], [2.586, 10.464, 11.326], [5.118, 14.958, 11.374], [2.565, 19.474, 11.331], [2.646, 1.514, 11.358], [5.254, 6.003, 11.325], [5.128, 11.958, 11.365], [2.551, 16.485, 11.344], [5.167, 20.963, 11.319], [5.26, 3.024, 11.356], [2.657, 7.468, 11.3], [2.564, 13.485, 9.75], [5.174, 17.958, 9.777], [0.001, 0.007, 9.734], [2.627, 4.486, 9.771], [5.196, 9.008, 9.745], [4.596, 13.471, 9.84], [7.206, 17.972, 9.821], [2.033, 0.014, 9.825], [4.658, 4.493, 9.826], [2.039, 8.984, 9.809], [4.158, 10.751, 9.812], [6.738, 15.248, 9.837], [4.163, 19.725, 9.817], [4.198, 1.774, 9.838], [1.608, 6.24, 9.803], [1.558, 11.716, 9.838], [4.146, 16.201, 9.837], [6.761, 20.715, 9.804], [1.603, 2.737, 9.831], [4.205, 7.235, 9.8], [2.594, 10.486, 8.369], [5.189, 14.979, 8.369], [2.594, 19.473, 8.369], [2.594, 1.498, 8.369], [5.189, 5.992, 8.369], [5.189, 11.984, 8.369], [2.594, 16.477, 8.369], [5.189, 20.971, 8.369], [5.189, 2.996, 8.369], [2.594, 7.49, 8.369], [2.594, 13.482, 6.877], [5.189, 17.976, 6.877], [5.189, 0.001, 6.877], [2.594, 4.494, 6.877], [5.189, 8.988, 6.877], [4.623, 13.482, 6.921], [7.217, 17.976, 6.921], [2.028, 0.001, 6.921], [4.623, 4.495, 6.921], [2.028, 8.988, 6.921], [4.174, 10.745, 6.923], [6.769, 15.239, 6.923], [4.174, 19.732, 6.923], [4.174, 1.757, 6.923], [1.58, 6.251, 6.923], [1.58, 11.725, 6.92], [4.174, 16.219, 6.92], [6.768, 20.713, 6.92], [1.58, 2.737, 6.92], [4.174, 7.231, 6.92], [2.595, 10.487, 5.5], [5.19, 14.981, 5.5], [2.595, 19.475, 5.5], [2.595, 1.499, 5.5], [5.19, 5.993, 5.5], [5.187, 11.984, 5.5], [2.592, 16.478, 5.5], [5.187, 20.972, 5.5], [5.187, 2.997, 5.5], [2.592, 7.49, 5.5], [6.791, 14.491, 14.606], [8.895, 12.162, 14.4], [8.43, 18.915, 14.374], [10.117, 16.659, 14.705], [11.828, 21.11, 14.52], [7.96, 25.571, 14.17], [9.815, 23.424, 14.386], [9.607, 30.129, 14.307], [11.549, 27.794, 14.633], [12.845, 32.451, 14.724], [9.44, 14.483, 14.43], [6.106, 12.242, 14.437], [11.191, 18.804, 14.648], [7.648, 16.577, 14.157], [9.338, 21.074, 14.353], [10.478, 25.619, 14.678], [7.157, 23.478, 14.648], [12.182, 30.092, 14.572], [8.752, 27.926, 14.41], [10.355, 32.467, 14.194], [8.453, 15.556, 16.482], [10.283, 13.344, 16.478], [10.067, 20.047, 16.424], [6.728, 17.79, 16.46], [8.251, 22.29, 16.446], [9.667, 26.8, 16.423], [11.534, 24.559, 16.488], [11.238, 31.283, 16.424], [7.966, 29.064, 16.433], [9.535, 33.572, 16.349], [7.742, 13.32, 16.438], [12.09, 33.562, 16.492], [9.227, 17.808, 16.436], [11.081, 15.56, 16.489], [7.53, 20.072, 16.418], [8.906, 24.533, 16.476], [10.771, 22.291, 16.447], [10.499, 29.042, 16.428], [12.346, 26.784, 16.458], [8.742, 31.295, 16.424], [6.782, 14.433, 18.433], [8.598, 12.186, 18.433], [8.339, 18.927, 18.433], [10.155, 16.68, 18.433], [11.712, 21.174, 18.433], [8.079, 25.668, 18.433], [9.896, 23.421, 18.433], [9.636, 30.162, 18.433], [11.452, 27.915, 18.433], [13.009, 32.409, 18.433], [9.377, 14.433, 18.434], [6.004, 12.186, 18.434], [10.933, 18.927, 18.434], [7.56, 16.68, 18.434], [9.117, 21.174, 18.434], [10.674, 25.668, 18.434], [7.301, 23.421, 18.434], [12.231, 30.162, 18.434], [8.858, 27.915, 18.434], [10.414, 32.409, 18.434], [8.468, 15.557, 20.516], [10.285, 13.31, 20.516], [10.025, 20.051, 20.516], [6.652, 17.804, 20.516], [8.209, 22.298, 20.516], [9.766, 26.791, 20.516], [11.582, 24.544, 20.516], [11.322, 31.285, 20.516], [7.95, 29.038, 20.516], [9.506, 33.532, 20.516], [7.69, 13.31, 20.516], [12.101, 33.532, 20.516], [9.247, 17.804, 20.516], [11.063, 15.557, 20.516], [7.431, 20.051, 20.516], [8.988, 24.544, 20.516], [10.804, 22.298, 20.516], [10.544, 29.038, 20.516], [12.36, 26.791, 20.516], [8.728, 31.285, 20.516]]}, "structure_relaxed_by_DFT": {"cell_angstrom": [[5.189, 0.0, 0.0], [2.594, 22.469, 0.0], [0.0, 0.0, 26.016]], "elements": ["Ta", "Ta", "Ta", "Ta", "Ta", "N", "N", "N", "N", "N", "N", "N", "N", "N", "N", "N", "N", "N", "N", "N", "Ta", "Ta", "Ta", "Ta", "Ta", "Ta", "Ta", "Ta", "Ta", "Ta", "Ta", "Ta", "Ta", "Ta", "Ta", "N", "N", "N", "N", "N", "N", "N", "N", "N", "N", "N", "N", "N", "N", "N", "Ta", "Ta", "Ta", "Ta", "Ta", "Ta", "Ta", "Ta", "Ta", "Ta", "Ta", "Ta", "Ta", "Ta", "Ta", "N", "N", "N", "N", "N", "N", "N", "N", "N", "N", "N", "N", "N", "N", "N", "Ta", "Ta", "Ta", "Ta", "Ta", "Ta", "Ta", "Ta", "Ta", "Ta", "Cr", "Cr", "Cr", "Cr", "Cr", "Cr", "Cr", "Cr", "Cr", "Cr", "Cr", "Cr", "Cr", "Cr", "Cr", "Cr", "Cr", "Cr", "Cr", "Cr", "Cr", "Cr", "Cr", "Cr", "Cr", "Cr", "Cr", "Cr", "Cr", "Cr", "Cr", "Cr", "Cr", "Cr", "Cr", "Cr", "Cr", "Cr", "Cr", "Cr", "Cr", "Cr", "Cr", "Cr", "Cr", "Cr", "Cr", "Cr", "Cr", "Cr", "Cr", "Cr", "Cr", "Cr", "Cr", "Cr", "Cr", "Cr", "Cr", "Cr", "Cr", "Cr", "Cr", "Cr", "Cr", "Cr", "Cr", "Cr", "Cr", "Cr", "Cr", "Cr", "Cr", "Cr", "Cr", "Cr", "Cr", "Cr", "Cr", "Cr"], "positions_angstrom": [[2.515, 13.452, 12.45], [5.182, 18.004, 12.455], [5.223, -0.024, 12.459], [2.685, 4.522, 12.446], [5.188, 9.055, 12.475], [4.485, 13.463, 12.689], [7.188, 18.008, 12.798], [2.01, -0.038, 12.689], [4.692, 4.517, 12.797], [2.004, 8.938, 12.701], [4.048, 10.72, 12.755], [6.786, 15.209, 12.73], [4.137, 19.693, 12.731], [4.314, 1.726, 12.759], [1.638, 6.209, 12.726], [1.498, 11.732, 12.603], [4.18, 16.28, 12.759], [6.77, 20.746, 12.616], [1.72, 2.791, 12.729], [4.238, 7.3, 12.646], [2.531, 10.476, 11.306], [5.163, 14.984, 11.354], [2.573, 19.472, 11.318], [2.659, 1.494, 11.35], [5.231, 6.012, 11.334], [5.109, 11.992, 11.326], [2.59, 16.476, 11.324], [5.19, 20.972, 11.316], [5.256, 3.004, 11.33], [2.634, 7.489, 11.32], [2.569, 13.485, 9.735], [5.186, 17.971, 9.749], [0.01, 0.002, 9.738], [2.623, 4.493, 9.745], [5.182, 8.998, 9.75], [4.606, 13.49, 9.814], [7.226, 17.969, 9.81], [2.049, 0.008, 9.818], [4.663, 4.491, 9.819], [2.033, 8.978, 9.804], [4.14, 10.759, 9.808], [6.751, 15.252, 9.825], [4.163, 19.739, 9.809], [4.194, 1.77, 9.825], [1.591, 6.253, 9.808], [1.544, 11.717, 9.807], [4.164, 16.208, 9.823], [6.761, 20.706, 9.806], [1.605, 2.729, 9.821], [4.184, 7.225, 9.814], [2.594, 10.486, 8.369], [5.189, 14.979, 8.369], [2.594, 19.473, 8.369], [2.594, 1.498, 8.369], [5.189, 5.992, 8.369], [5.189, 11.984, 8.369], [2.594, 16.477, 8.369], [5.189, 20.971, 8.369], [5.189, 2.996, 8.369], [2.594, 7.49, 8.369], [2.594, 13.482, 6.877], [5.189, 17.976, 6.877], [5.189, 0.001, 6.877], [2.594, 4.494, 6.877], [5.189, 8.988, 6.877], [4.623, 13.482, 6.921], [7.217, 17.976, 6.921], [2.028, 0.001, 6.921], [4.623, 4.495, 6.921], [2.028, 8.988, 6.921], [4.174, 10.745, 6.923], [6.769, 15.239, 6.923], [4.174, 19.732, 6.923], [4.174, 1.757, 6.923], [1.58, 6.251, 6.923], [1.58, 11.725, 6.92], [4.174, 16.219, 6.92], [6.768, 20.713, 6.92], [1.58, 2.737, 6.92], [4.174, 7.231, 6.92], [2.595, 10.487, 5.5], [5.19, 14.981, 5.5], [2.595, 19.475, 5.5], [2.595, 1.499, 5.5], [5.19, 5.993, 5.5], [5.187, 11.984, 5.5], [2.592, 16.478, 5.5], [5.187, 20.972, 5.5], [5.187, 2.997, 5.5], [2.592, 7.49, 5.5], [6.894, 14.39, 14.717], [9.03, 11.985, 14.454], [8.462, 18.813, 14.45], [10.212, 16.503, 14.697], [11.909, 21.029, 14.594], [8.077, 25.493, 14.117], [9.913, 23.262, 14.519], [9.69, 30.033, 14.315], [11.589, 27.681, 14.708], [13.179, 32.237, 14.891], [9.577, 14.259, 14.558], [6.341, 12.026, 14.544], [11.187, 18.702, 14.768], [7.783, 16.499, 14.117], [9.394, 20.976, 14.407], [10.554, 25.491, 14.686], [7.249, 23.389, 14.75], [12.304, 29.986, 14.629], [8.839, 27.796, 14.522], [10.63, 32.294, 14.374], [8.575, 15.412, 16.702], [10.421, 13.161, 16.686], [10.147, 19.897, 16.663], [6.8, 17.632, 16.685], [8.316, 22.155, 16.686], [9.802, 26.64, 16.678], [11.619, 24.408, 16.716], [11.392, 31.119, 16.674], [8.059, 28.888, 16.677], [9.702, 33.403, 16.682], [7.847, 13.168, 16.692], [12.234, 33.394, 16.707], [9.333, 17.646, 16.659], [11.171, 15.41, 16.72], [7.597, 19.915, 16.674], [9.022, 24.402, 16.707], [10.873, 22.143, 16.685], [10.612, 28.882, 16.659], [12.44, 26.626, 16.674], [8.869, 31.121, 16.704], [6.887, 14.283, 18.794], [8.703, 12.036, 18.794], [8.443, 18.777, 18.794], [10.26, 16.53, 18.794], [11.816, 21.024, 18.794], [8.184, 25.517, 18.794], [10.0, 23.27, 18.794], [9.741, 30.011, 18.794], [11.557, 27.764, 18.794], [13.113, 32.258, 18.794], [9.481, 14.283, 18.794], [6.108, 12.036, 18.794], [11.038, 18.777, 18.794], [7.665, 16.53, 18.794], [9.222, 21.024, 18.794], [10.778, 25.517, 18.794], [7.406, 23.27, 18.794], [12.335, 30.011, 18.794], [8.962, 27.764, 18.794], [10.519, 32.258, 18.794], [8.573, 15.406, 20.876], [10.389, 13.159, 20.876], [10.13, 19.9, 20.876], [6.757, 17.653, 20.876], [8.314, 22.147, 20.876], [9.87, 26.641, 20.876], [11.686, 24.394, 20.876], [11.427, 31.135, 20.876], [8.054, 28.888, 20.876], [9.611, 33.382, 20.876], [7.795, 13.159, 20.876], [12.205, 33.381, 20.876], [9.351, 17.653, 20.876], [11.168, 15.406, 20.876], [7.535, 19.9, 20.876], [9.092, 24.394, 20.876], [10.908, 22.147, 20.876], [10.649, 28.888, 20.876], [12.465, 26.641, 20.876], [8.832, 31.134, 20.876]]}, "notes_on_the_results": {"warnings": ["Some of the ceramic's atoms have moments in the joined cell, so its bare slab was relaxed with spin too, from those moments. That lowered it by 0.18 J/m², with moments that ended at up to 0.32 μB. The work to part allows for this, though only roughly, since the two cells' moments needn't be arranged alike. The ceramic's surface energy doesn't.", "The ceramic's top, from which the height is taken, is at its highest N, and 0.23 Å above the bare face's. Of the atoms in its outer 1 Å, 12 of 15 N have risen by 0.12 to 0.23 Å and 4 of 5 Ta have sunk by 0.10 to 0.12 Å. The rest have kept their heights within 0.1 Å."]}, "run_times": ["search of a film's placings with PET-MAD (170 atoms): 196 s on 16 vCPUs (AMD EPYC).", "r²SCAN+rVV10 relaxation of a slab in our DFT code, 2 runs (170 atoms): 1,192 to 2,034 s each on 60 vCPUs (AMD EPYC).", "r²SCAN+rVV10 relaxation of a slab in our DFT code, 5 runs (80 to 90 atoms): 71 to 1,722 s each on 16 vCPUs (AMD EPYC, Intel Xeon)."]}